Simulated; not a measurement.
{"formula": "NaW6CCl18", "space_group": "P1", "property": "effective masses", "method": {"name": "r²SCAN+U+rVV10 without spin–orbit coupling or phonons, as the bare bands' conductivity masses, averaged over each edge's carriers at 300 K", "program": "The DFT code and BoltzTraP2 26.3.1"}, "notes": ["A carrier's mass is the harmonic mean over directions.", "The distance to the next band is the least at one k-point, among the states within 0.1 eV of the edge.", "A density-of-states mass is that of one band with both spins which would hold as many carriers.", "Spin–orbit coupling on its heavy atoms can change the masses markedly.", "The moments are held in their order, which a real crystal may have lost at 300 K. Another order, even of nearly the same energy, can halve or double a heavy mass.", "Values are capped at 50 mₑ. A heavier mass is only rough, and the interpolation's noise can make it far too light.", "These masses can depend strongly on the U, and with the same U two codes differed by a quarter in one of our tests. Real carriers in such a crystal may hop as small polarons, which are left out.", "Coordinates of k are in the reciprocal axes of the conventional cell.", "The remaining notes are on the crystal's structure and ground state.", "The magnetic orders were compared without spin–orbit coupling, which is strong on W, and can change which is lowest.", "r²SCAN+U+rVV10 can choose the wrong magnetic order, or give one to a crystal that really has none.", "With a U, an order of the d orbitals can distort a crystal far more than it really does."], "caution": "Some of these results are doubtful; see the notes after them.", "values": {"electron_mass_mₑ": 17, "electron_masses_by_direction_mₑ": {"at 20° from a": 14, "at 29° from the normal to the ac plane": 19, "at 7° from [1−11]": 22}, "electron_density_of_states_mass_mₑ": 6.8, "effective_density_of_conduction_states_at_300_K_per_cm3": 4.5e+20, "conduction_bottom_at": "Γ", "distance_to_the_next_conduction_band_of_its_spin_eV": 0.0, "distance_to_the_conduction_bottom_of_the_other_spin_eV": 0.0, "hole_mass_mₑ": 19, "hole_masses_by_direction_mₑ": {"at 9° from [1−11]": 11, "at 26° from the normal to the ac plane": 21, "at 25° from a": "over 50"}, "hole_density_of_states_mass_mₑ": 6.0, "effective_density_of_valence_states_at_300_K_per_cm3": 3.7e+20, "valence_top_at": "near k = (0.21, 0.18, −0.42)", "distance_to_the_next_valence_band_of_its_spin_eV": 0.02, "distance_to_the_valence_top_of_the_other_spin_eV": 0.17}, "structure": {"cell": {"a": 9.098, "b": 9.11, "c": 17.438, "alpha": 89.58, "beta": 89.14, "gamma": 60.15}, "sites": [["Na", "1a", 0, 0, 0], ["Na", "1a", 0.0039, 0.9919, 0.5001], ["W", "1a", 0.1602, 0.2991, 0.8311], ["W", "1a", 0.1642, 0.2909, 0.6645], ["W", "1a", 0.2971, 0.5319, 0.6662], ["W", "1a", 0.2984, 0.5369, 0.833], ["W", "1a", 0.4591, 0.8336, 0.1638], ["W", "1a", 0.4617, 0.8353, 0.3305], ["W", "1a", 0.5377, 0.152, 0.6658], ["W", "1a", 0.5401, 0.1655, 0.8317], ["W", "1a", 0.6928, 0.4606, 0.1663], ["W", "1a", 0.7074, 0.4559, 0.3323], ["W", "1a", 0.8328, 0.7015, 0.1661], ["W", "1a", 0.8375, 0.6977, 0.3327], ["C", "1a", 0.3417, 0.3224, 0.7487], ["C", "1a", 0.6668, 0.6554, 0.2486], ["Cl", "1a", 0.039, 0.7377, 0.4034], ["Cl", "1a", 0.0385, 0.7387, 0.095], ["Cl", "1a", 0.071, 0.7347, 0.7491], ["Cl", "1a", 0.0729, 0.5124, 0.2473], ["Cl", "1a", 0.0944, 0.5268, 0.9207], ["Cl", "1a", 0.1029, 0.5208, 0.5762], ["Cl", "1a", 0.1885, 0.0667, 0.7503], ["Cl", "1a", 0.2198, 0.0408, 0.4013], ["Cl", "1a", 0.2208, 0.04, 0.0922], ["Cl", "1a", 0.2589, 0.7787, 0.904], ["Cl", "1a", 0.2585, 0.8075, 0.2495], ["Cl", "1a", 0.2627, 0.7723, 0.5948], ["Cl", "1a", 0.3712, 0.1026, 0.9188], ["Cl", "1a", 0.3762, 0.0885, 0.5773], ["Cl", "1a", 0.4103, 0.0709, 0.2467], ["Cl", "1a", 0.469, 0.6226, 0.0772], ["Cl", "1a", 0.4749, 0.6231, 0.4189], ["Cl", "1a", 0.4856, 0.5849, 0.7469], ["Cl", "1a", 0.5145, 0.4065, 0.2534], ["Cl", "1a", 0.5271, 0.3728, 0.9205], ["Cl", "1a", 0.5287, 0.3619, 0.5784], ["Cl", "1a", 0.5898, 0.9223, 0.7527], ["Cl", "1a", 0.6235, 0.8997, 0.4198], ["Cl", "1a", 0.6288, 0.8962, 0.0752], ["Cl", "1a", 0.7272, 0.221, 0.0964], ["Cl", "1a", 0.7404, 0.1844, 0.745], ["Cl", "1a", 0.7454, 0.2151, 0.4034], ["Cl", "1a", 0.7781, 0.9454, 0.5955], ["Cl", "1a", 0.7803, 0.9652, 0.9016], ["Cl", "1a", 0.8088, 0.9267, 0.2485], ["Cl", "1a", 0.8945, 0.4712, 0.0791], ["Cl", "1a", 0.901, 0.4681, 0.421], ["Cl", "1a", 0.9265, 0.2572, 0.2462], ["Cl", "1a", 0.9255, 0.4806, 0.748], ["Cl", "1a", 0.9531, 0.2639, 0.9028], ["Cl", "1a", 0.9596, 0.2557, 0.5934]], "relaxed_in": "r²SCAN+U+rVV10 (U = 3 eV on W)", "starting_structure": "a calculated one from the Materials Project"}, "ground_state": {"method": "r²SCAN+U+rVV10", "program": "dft", "energy_above_hull_meV_per_atom": 172, "magnetic_order": "ferrimagnetic"}, "notes_on_the_results": {"notes": ["The valence band comes within 0.02 eV of its top at the zone-boundary point k = (0, 0, 0.5) too.", "Holes, whose edge lies at a point near k = (0.21, 0.18, −0.42): 10.6 mₑ at 9° from [1−11], 20.8 at 26° from the normal to the ac plane and 54 at 25° from a, with a harmonic mean of 18.6. Their band comes within 0.02 eV of that edge at the zone-boundary point k = (0, 0, 0.5). Their density-of-states mass, that of one band with both spins which would hold as many carriers as all their valleys do, is 6.01 mₑ. At the edge's own wavevector, the next band of its spin lies 0.07 eV lower. Among the states within 0.1 eV of the edge, that vertical distance falls to about 0.02 eV. The other spin's edge lies about 0.17 eV lower.", "HSE06 puts the conduction bottom at zone-boundary point k = (0.5, 0, 0), so the electrons' masses may differ from these.", "HSE06 puts the valence top at zone-boundary point k = (0.5, 0.5, 0.5), so the holes' masses may differ from these.", "The remaining notes are on the crystal's structure and ground state.", "The crystal's relaxation began in space group P6_3/m with 52 atoms in the primitive cell, and didn't keep that symmetry.", "The lowest calculated mixture of competing phases rests on the fitted energy of W, with which that metal's compounds are usually off by 0.1 eV for each of its atoms, and seldom by over 0.3. Alloys and other metal-rich compounds of W are left out in r²SCAN+U+rVV10, and one of them might lower the mixture.", "A U works against bonds between atoms of Mo or W, and favours moments in their place. In this crystal, atoms of Mo or W have moments, and their polyhedra share edges or faces. Not all such neighbours really bond. But if these do, their moments, their couplings and the gap may be false, and a form with shorter bonds may be more stable.", "The gap in r²SCAN+U+rVV10 may be too narrow, but a U on Mo or W can also open a gap in a crystal that is really a metal."], "on_the_method": {"known_error": "We have no test on magnets or on bands as narrow as its electrons' and holes', whose masses depend strongly on the functional and the U, and whose real carriers often hop as small polarons."}}, "run_times": {"this_property": ["r²SCAN+U+rVV10 single point with band energies, 7 runs (52 atoms, 32 k-points, spin-polarised): from 97 s (bands at 1 k-point) to 13 min (bands at 160 k-points) on 16 vCPUs (AMD EPYC), summing to 59 min.", "BoltzTraP2, band interpolation and Boltzmann transport (52 atoms, 20 bands, 172 irreducible k-points): 5 s on 4 vCPUs (AMD EPYC).", "Together these used 16 vCPU-hours."]}}